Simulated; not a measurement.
{"formula": "Ba2Cd", "space_group": "I4/mmm", "property": "relaxed structure and formation energy", "method": {"name": "r²SCAN+rVV10", "program": "dft", "known_error": "On layered crystals in our tests, it missed measured formation enthalpies by 0.08 eV per atom and volumes by 1.9% on average. Its competing phases and elements may have used one too. Put on one zero, their energies agreed within 0.13 meV per atom in nine of ten, but about one magnetic run in fifty ended in another state."}, "notes": ["A learned potential took the relaxation's first steps, and DFT finished it. No distortion of lower symmetry was looked for, except any that an order of spins or orbitals brings, so the crystal may be unstable against one.", "The hull is built from a list of measured and predicted phases of these elements, in the same method. Most of those were relaxed by a learned potential and then loosely by DFT, which in a few left the potential's cell as it was.", "The states at the Fermi level are averaged over about 0.1 eV.", "The formation energy is relative to bcc Ba and hcp Cd."], "values": {"formation_energy_eV_per_atom": -0.252, "energy_above_hull_meV_per_atom": 0, "cohesive_energy_eV_per_atom": 2.18, "band_gap_eV": 0.0, "states_at_fermi_level_per_eV_per_atom": 1.04, "unenhanced_sommerfeld_coefficient_mJ_per_K2_per_mol_of_atoms": 2.45, "density_g_per_cm3": 4.66, "volume_Å3_per_atom": 45.93, "magnetic_order": "none", "dimensions_of_bonding": 2, "is_polar": false, "nearest_neighbours_Å": {"Ba–Cd": 3.6}, "neighbours": {"Ba": "4 Cd at 3.60 Å and 5 Ba (1 at 3.97 and 4 at 4.25 Å)", "Cd": "8 Ba at 3.60 Å [cube]"}, "lowest_mixture_of_other_formulas": [{"formula": "Ba5Cd3", "space_group": "P4/mmm", "share_of_atoms": 0.889, "formation_energy_eV_per_atom": -0.273, "structure_is_from": "Alexandria"}, {"formula": "Ba", "share_of_atoms": 0.111}], "energy_above_that_mixture_meV_per_atom": -10}, "measured": ["Measured at an unlisted temperature: a = 4.272 Å and c = 15.200 Å (Merlo, Journal of the Less-Common Metals 50, 275, 1976; COD 1542138). The relaxed volume is 0.7% smaller. In the measured cell, the relaxed fractional coordinates put every atom within 0.01 Å of its measured place.", "Measured: volume 46.23 Å³/atom (diffraction)."], "structure": {"cell": {"a": 4.246, "c": 15.285}, "sites": [["Ba", "4e", 0, 0, 0.3702], ["Cd", "2a", 0, 0, 0]], "relaxed_in": "r²SCAN+rVV10", "before_relaxation": {"source": "a measured one from the Crystallography Open Database", "space_group": "I4/mmm", "cell": {"a": 4.272, "c": 15.2}, "sites": [["Ba", "4e", 0, 0, 0.37], ["Cd", "2a", 0, 0, 0]]}}, "notes_on_the_results": {"notes": ["The strongest bonds, judged by their lengths, form layers, and the shortest contact between those is Ba–Ba at 4.74 Å.", "Learned potentials relaxed some other structures of this formula and put them higher, and DFT didn't calculate them, so one may still be lower. The nearest are in space groups Cmcm and Amm2, and are estimated to lie about 35 and 125 meV per atom higher.", "The relaxed crystal is itself among the listed phases, one from the Materials Project, and the Materials Project or the COD lists a sample in its space group.", "No lower state came from starting with parallel or opposed spins. The first, coarse run had moments, which died in the relaxation."]}, "run_times": {"relaxation_and_ground_state": ["r²SCAN+rVV10 single point, 11 runs: from 5 s (3 atoms, 64 k-points, spin-polarised) to 23 s (6 atoms, 144 k-points, spin-polarised, light settings) on 4 vCPUs (AMD EPYC), summing to 2.3 min.", "r²SCAN+rVV10 relaxation, 2 runs (3 atoms, 288 k-points, spin-polarised, 5 steps): 32 to 33 s each on 4 vCPUs (AMD EPYC).", "r²SCAN+rVV10 relaxation (3 atoms, 1,728 k-points, 4 steps): 11 s on 16 vCPUs (AMD EPYC).", "r²SCAN+rVV10 single point with band energies (3 atoms, 400 k-points, bands at 172 k-points): 18 s on 4 vCPUs (AMD EPYC).", "Together these used 18 vCPU-minutes."]}}